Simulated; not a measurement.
{"formula": "Ca2ThSi8O20", "space_group": "I422", "property": "relaxed structure and formation energy", "method": {"name": "r²SCAN", "program": "our DFT code", "known_error": "On oxides and halides in our tests, it missed measured formation enthalpies by 0.07 eV per atom and volumes by 1% on average. Its competing phases and elements may have used one too. Put on one zero, their energies agreed within 0.13 meV per atom in nine of ten, but about one magnetic run in fifty ended in another state."}, "notes": ["A learned potential took the relaxation's first steps, and DFT finished it. No distortion of lower symmetry was looked for, except any that an order of spins or orbitals brings, so the crystal may be unstable against one.", "The values with spin–orbit coupling rest on a further run, with no atom moved. All the others leave it out. In our tests on ThN and ThTe, the coupling raised the formation energy by 0.01 eV per atom in our DFT code, but by 0.06 and 0.03 in VASP.", "The hull is built from a list of measured and predicted phases of these elements, in the same method. Most of those were relaxed by a learned potential and then loosely by DFT, which in a few left the potential's cell as it was.", "In our tests the cohesive energies of Th to Cm missed by up to 1 eV per atom.", "A label such as O1 counts that element's sites, in the structure's order.", "The formation energy is relative to fcc Ca, fcc Th, diamond Si and O₂ molecules.", "Our list of phases has no other structure of this formula, so none was compared.", "Thorium has no stable isotope, so this crystal is radioactive.", "The gap in r²SCAN is typically 20 to 30% too narrow, by our tests."], "values": {"formation_energy_eV_per_atom": -3.222, "energy_above_hull_meV_per_atom": 0, "cohesive_energy_eV_per_atom": 6.59, "band_gap_eV": 5.62, "gap_is_direct": true, "least_direct_gap_eV": 5.62, "density_g_per_cm3": 3.38, "volume_Å3_per_atom": 13.56, "magnetic_order": "none", "formation_energy_with_spin_orbit_eV_per_atom": -3.222, "band_gap_with_spin_orbit_eV": 5.61, "least_direct_gap_with_spin_orbit_eV": 5.61, "dimensions_of_bonding": 3, "is_polar": false, "nearest_neighbours_Å": {"Si–O": 1.59, "Ca–O": 2.33, "Th–O": 2.41}, "neighbours": {"Ca": "8 O (4 at 2.33 and 4 at 2.71 Å)", "Th": "8 O at 2.41 Å [ThO₈ square antiprism]", "Si": "4 O at 1.59 to 1.64 Å [SiO₄ tetrahedron, angles 104 to 113°]", "O1": "2 Si at 1.61 Å (175° apart)", "O2": "2 Si at 1.63 and 1.64 Å (150° apart) and 1 Ca at 2.71 Å", "O3": "1 Si at 1.59 Å, 1 Ca at 2.33 Å and 1 Th at 2.41 Å"}, "shortest_distances_of_other_pairs_Å": {"Si–Si": 3.16, "Ca–Si": 3.17, "Ca–Th": 3.74, "Th–Si": 3.83}, "lowest_mixture_of_other_formulas": [{"formula": "SiO2", "space_group": "P3_221", "share_of_atoms": 0.484, "formation_energy_eV_per_atom": -3.021, "structure_is_from": "the Materials Project"}, {"formula": "CaSiO3", "space_group": "P-1", "share_of_atoms": 0.323, "formation_energy_eV_per_atom": -3.277, "structure_is_from": "the Materials Project"}, {"formula": "ThSiO4", "space_group": "I4_1/amd", "share_of_atoms": 0.194, "formation_energy_eV_per_atom": -3.627, "structure_is_from": "the Materials Project"}], "energy_above_that_mixture_meV_per_atom": -1}, "measured": ["Measured at an unlisted temperature: a = 7.483 Å and c = 14.893 Å (Szymański et al., Canadian Mineralogist 20, 65, 1982; COD 1539547). The relaxed volume is 0.9% larger. In the measured cell, the relaxed fractional coordinates put every atom within 0.05 Å of its measured place.", "Measured: density 3.36 g/cm³ (ekanite, single crystal, calculated from X-ray cell).", "Measured: volume 13.45 Å³/atom (diffraction)."], "structure": {"cell": {"a": 7.478, "c": 15.041}, "sites": [["Ca", "4c", 0, 0.5, 0], ["Th", "2a", 0, 0, 0], ["Si", "16k", 0.1674, 0.2479, 0.6474], ["O", "8j", 0.2037, 0.7037, 0.25], ["O", "16k", 0.0485, 0.2463, 0.3733], ["O", "16k", 0.106, 0.2569, 0.9193]], "relaxed_in": "r²SCAN", "before_relaxation": {"source": "a measured one from the Crystallography Open Database", "space_group": "I422", "cell": {"a": 7.483, "c": 14.893}, "sites": [["Ca", "4c", 0, 0.5, 0], ["Th", "2a", 0, 0, 0], ["Si", "16k", 0.1665, 0.246, 0.6479], ["O", "8j", 0.2076, 0.7076, 0.25], ["O", "16k", 0.0479, 0.2456, 0.3749], ["O", "16k", 0.1075, 0.2553, 0.9182]]}}, "notes_on_the_results": {"notes": ["Through its 8 O, Ca shares edges with 2 Th and 4 Si, and corners with 4 Si. Through its 8 O, Th shares edges with 4 Ca, and corners with 8 Si. Through its 4 O, Si shares an edge with 1 Ca, and corners with 1 Ca, 1 Th and 3 Si (Si–O–Si 150 to 175°).", "The relaxed crystal is itself among the listed phases, one from the Materials Project, and the Materials Project or the COD lists a sample in its space group.", "No moments survive from a start with parallel spins.", "The band gap is direct, at Γ."]}, "run_times": {"relaxation_and_ground_state": ["The learned potential PET-MAD, first guess at the structure, which DFT may not use (31 atoms): 10 s on 4 vCPUs (AMD EPYC).", "Our DFT code, r²SCAN single point, 2 runs (31 atoms): 15 s (16 k-points) and 32 s (3×3×3 k-mesh, spin-polarised) on 4 vCPUs (AMD EPYC).", "Our DFT code, r²SCAN single point (31 atoms, 5×5×5 k-mesh): 16 s on 16 vCPUs (AMD EPYC).", "Our DFT code, r²SCAN relaxation (31 atoms, 3×3×3 k-mesh, 5 steps): 14 s on 16 vCPUs (AMD EPYC).", "Our DFT code, r²SCAN single point with band energies, 2 runs (31 atoms, 3×3×3 k-mesh): 15 s (bands at 15 k-points) and 22 s (bands at 40 k-points) on 16 vCPUs (AMD EPYC).", "Our DFT code, r²SCAN+SOC single point with band energies (31 atoms, 16 k-points, bands at 9 k-points): 32 s on 16 vCPUs (AMD EPYC).", "Together these used 30 vCPU-minutes."]}}